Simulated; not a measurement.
{"formula": "Ti4GeSiC2", "space_group": "P-6m2", "property": "electric field gradients and quadrupole couplings", "method": {"name": "r²SCAN", "program": "dft", "known_error": "In our tests on 74 crystals, 83 quadrupole couplings of various elements lay typically 10% from the measured ones, and within 25% four times in five, though small ones can be far off."}, "notes": ["The gradients are for atoms at rest. Vzz is the tensor's principal value of largest size. A coupling is the size of eQVzz/h, for the isotope's tabulated quadrupole moment Q (Stone, IAEA, INDC(NDS)-0833, 2021). A site's number counts its element's sites in the structure's order."], "caution": "Some of these results are doubtful; see the notes after them.", "values": {"sites": {"Ti1": {"Vzz_1e21_V_per_m2": 0.92, "asymmetry": 0.0, "Vzz_axis": "along c", "isotope": "49Ti", "quadrupole_coupling_size_MHz": 5.49, "highest_NQR_line_MHz": 1.18}, "Ti2": {"Vzz_1e21_V_per_m2": 1.21, "asymmetry": 0.0, "Vzz_axis": "along c", "isotope": "49Ti", "quadrupole_coupling_size_MHz": 7.2, "highest_NQR_line_MHz": 1.54}, "Ge": {"Vzz_1e21_V_per_m2": -21.4, "asymmetry": 0.0, "isotope": "73Ge", "quadrupole_coupling_size_MHz": 101, "highest_NQR_line_MHz": 16.9}, "Si": {"Vzz_1e21_V_per_m2": -8.52, "asymmetry": 0.0}, "C": {"Vzz_1e21_V_per_m2": 0.17, "asymmetry": 0.0}}}, "structure": {"cell": {"a": 3.065, "c": 12.859}, "sites": [["Ti", "2g", 0, 0, 0.3432], ["Ti", "2h", "1/3", "2/3", 0.162], ["Ge", "1a", 0, 0, 0], ["Si", "1d", "1/3", "2/3", 0.5], ["C", "2i", "2/3", "1/3", 0.2515]], "relaxed_in": "r²SCAN", "starting_structure": "a calculated one from the Open Quantum Materials Database"}, "ground_state": {"method": "r²SCAN", "program": "dft", "energy_above_hull_meV_per_atom": 38, "magnetic_order": "none"}, "notes_on_the_results": {"notes": ["At Ge, Si and C, a coarser mesh of k-points may change the gradient by up to a quarter, or by 0.04 × 10²¹ V/m² where it is small."]}, "run_times": {"this_property": ["r²SCAN single point with electric field gradients (8 atoms, 5,103 k-points): 13 s on 16 vCPUs (AMD EPYC).", "r²SCAN single point with electric field gradients (8 atoms, 2,205 k-points): 28 s on 4 vCPUs (AMD EPYC).", "Together these used 5.3 vCPU-minutes."]}}